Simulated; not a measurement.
{"step": "SiF* + H* → HF* + Si*", "face": "NiSi(010)", "about": "Part of a network of reactions for the thermal atomic layer deposition of NiSi on itself. The slab was cut from the crystal at rev-vdW-DF2's lattice (a = 5.156, b = 3.364, c = 5.600 Å), and is 6.7 Å thick, with its lowest 40% of atoms held and Ni and Si outermost. In rev-vdW-DF2 its surface energy is 16% above that of the lowest face that was tried, (111), at chemical potentials midway between those of the film's equilibria with its two neighbouring solids. In rev-vdW-DF2's tests of this slab with Cl, CO and an adatom, a finer k-mesh than the energies' moved an energy of adsorption by up to 0.01 eV (0.9%), a wider cell (where the site was the same) by 0.05 eV (3.9%), and more held layers by 0.03 eV (2.3%), where the percentages are of those energies' mean size. Large adsorbates in the wide cell also shift the top atoms sideways, by up to 0.5 Å, which those tests don't cover. ", "method": "Plane-wave PAW DFT in our DFT code. rev-vdW-DF2 made the structures and vibrations, from starts that learned potentials proposed, and r²SCAN+rVV10, optB88-vdW and RPBE are single points on those structures. optB88-vdW is close kin to rev-vdW-DF2, so their agreement shows little, and RPBE has no dispersion, so it binds large fragments too weakly. A star marks what is adsorbed. Each fragment is alone in its cell on a clean face, where a film that grows is crowded and rough. Energies are electronic, with no zero-point energy unless they say so. The slab is Ni40Si40, with its lowest 32 atoms held, in a cell of 1.16 nm² by 22.5 Å, with a dipole correction. Its k-mesh is 2×2 shifted for structures and 3×3 shifted for energies, which are extrapolated from a Gaussian smearing of 0.2 eV. Each energy had a search for lower electronic states. rev-vdW-DF2's also tested for a magnet, and the other methods have spin only where it found one. Wavenumbers are with the slab held still, so by the reduced mass the stretch of a bond to one of its atoms is too low, by up to about half where that atom is much the lighter. Reactants and products are each at their lowest found, and apart, from runs that aren't among those timed here. Atoms count as bonded within 1.22 times the sum of their covalent radii plus 0.1 Å, and hollows of different stacking aren't told apart.", "search": "The learned potential PET-MAD began 18 scans and 40 guesses with the bonds half made, and refined the lowest, which it also tried at 24 other places. Another learned potential climbed from 32 copies of the lowest tops. DFT tried 4 of the lowest paths, and a lower one may exist. Moves between sites and conformers are taken to be faster than the step. One calculator jumped between all these structures, which is the likely cause of any warning on its trajectory's energy.", "known_errors": ["Against 15 barriers of small molecules on Ru, Rh, Ir and NiAl, derived from measurements (three are those of functionals that match molecular beams, one of them RPBE), the mean absolute error was 0.41 eV (46% of the mean size) in rev-vdW-DF2, 0.50 (55%) in r²SCAN+rVV10, 0.35 (39%) in optB88-vdW and 0.16 (18%) in RPBE. On average rev-vdW-DF2 put the 7 from the gas 0.56 eV (77%) too low, the 5 splittings on the surface 0.29 eV (31%) too low and the 3 recombinations 0.28 eV (22%) too high. In rev-vdW-DF2, 29 differences between them of over 0.2 eV (0.87 on average) were 58% off, and 86% had the right sign. So rev-vdW-DF2 missed our pass mark (0.2 eV and 25%, with differences under 50% off and 85% right in sign). RPBE met it. Trends between faces are barely tested. No measured case had a halogen, a precursor or a large ligand, or was on Mo or a silicide.", "A random 162 steps were searched again on PET-MAD alone, about three times as hard and from another seed. In rev-vdW-DF2 its top was over 0.1 eV lower (about 14% of a typical barrier) in 24, and that much higher in 11. Only 10 of the lower ones were converged saddles that lead to the products, and those were at most 0.5 eV lower.", "As a test of the program alone, VASP made r²SCAN+rVV10 single points on the same structures for 1099 steps of smaller fragments without spin. Its barriers differed from our DFT code's by a mean 0.004 eV (0.6% of their mean size), and by at most 0.03."], "outcome": "The top is a saddle that was converged on DFT's forces, with a negative curvature along its mode. DFT relaxations from its two sides gave the structures before and after it. Those could stop at 0.05 eV/Å, so either may be a shelf and no true minimum.", "top_above_the_reactants_eV": {"rev-vdW-DF2": 2.26, "r²SCAN+rVV10": 2.54, "optB88-vdW": 2.35, "RPBE": 2.25, "range": "0.29 eV, 12% of their mean size (0.28 eV without RPBE)"}, "reaction_energy_eV": {"rev-vdW-DF2": 1.84, "r²SCAN+rVV10": 2.03, "optB88-vdW": 1.92, "RPBE": 1.76, "range": "0.27 eV, 14% of their mean size (0.19 eV without RPBE)", "signs": "agree"}, "rates": {"about": "By transition-state theory, at kT/h over the highest in free energy of the top and the two sides, with no tunnelling, diffusion or count of equivalent paths. Where two fragments meet, a constant is per site, and is to be multiplied by both coverages. The adsorbate's atoms vibrate harmonically on a rigid slab, with imaginary modes and those under 50 cm⁻¹ raised to that, which understates the entropy of what is loosely bound.", "°C": [200, 300, 400], "forward": {"rev-vdW-DF2_zero_point_change_to_the_top_eV": -0.09, "rev-vdW-DF2_prefactor_over_the_top_at_300_°C_per_s": "1.1e+13", "log10_rate_constant_per_s": {"rev-vdW-DF2": [-10.1, -6.0, -3.2], "r²SCAN+rVV10": [-13.2, -8.5, -5.3], "optB88-vdW": [-11.1, -6.9, -3.9], "RPBE": [-10.1, -6.0, -3.1], "range": [3.1, 2.5, 2.2], "range_without_RPBE": [3.1, 2.5, 2.1]}}, "backward": {"rev-vdW-DF2_zero_point_change_to_the_top_eV": -0.1, "rev-vdW-DF2_prefactor_over_the_top_at_300_°C_per_s": "3.7e+11", "log10_rate_constant_per_s": {"rev-vdW-DF2": [8.2, 8.8, 9.2], "r²SCAN+rVV10": [7.2, 7.9, 8.4], "optB88-vdW": [8.1, 8.7, 9.1], "RPBE": [7.4, 8.1, 8.6], "range": [1.0, 0.9, 0.8], "range_without_RPBE": [1.0, 0.9, 0.8]}}}, "in_rev-vdW-DF2": {"apart": {"SiF*": "Si to 2 Ni and 2 Si", "H*": "H to 1 Si", "HF*": "no bond to the slab", "Si*": "Si to 2 Ni and 3 Si"}, "along_the_path": {"before": {"eV_against_the_top_on_the_structures_mesh": -2.31, "parting_F1–Si2_Å": 1.62, "forming_F1–H3_Å": 3.59, "bonded": "Si to 2 Ni and 2 Si; H to 1 Si"}, "top": {"eV_against_the_top_on_the_structures_mesh": 0.0, "parting_F1–Si2_Å": 2.04, "forming_F1–H3_Å": 1.12, "bonded": "Si to 1 Ni and 2 Si"}, "after": {"eV_against_the_top_on_the_structures_mesh": -0.42, "parting_F1–Si2_Å": 3.94, "forming_F1–H3_Å": 0.94, "bonded": "Si to 2 Ni and 3 Si"}}, "at_the_top": {"bonds_to_the_slab_Å": {"Si2–Ni(s)": [2.24], "Si2–Si(s)": [2.32, 2.6]}, "own_bonds_Å": {"F1–Si2": 2.04, "F1–H3": 1.12}, "bader_charge_e": 0.23, "bader_charges_e": {"F1": -0.74, "Si2": 0.56, "H3": 0.41}, "work_function_eV": {"clean": 5.01, "with_it": 5.05}, "d_band_centre_of_the_bonded_atoms_when_clean_eV": -1.77, "largest_move_of_a_slab_atom_Å": 0.21, "wavenumbers_cm-1": "790i 68 120 219 231 319 584 720 1123", "structure_Å": "F1 0.00 0.00 2.64; Si2 -0.22 1.28 1.06; H3 -0.03 -0.89 1.96; Si(s) 1.87 1.15 0.05; Si(s) -0.31 3.68 0.07; Ni(s) -1.85 0.25 -0.08"}}, "run_times": ["a search for a fragment's poses with the learned potential PET-MAD (82 atoms): 198 s on 16 vCPUs (Intel Xeon).", "a search for a step's saddles with the learned potential PET-MAD (83 atoms): 2,132 s on 16 vCPUs (AMD EPYC).", "rev-vdW-DF2 search for a saddle and its ends in our DFT code, with the learned potential PET-MAD choosing the steps, 2 runs (83 atoms): 442 to 900 s each on 16 vCPUs (AMD EPYC).", "rev-vdW-DF2 relaxation of a slab in our DFT code (80 atoms): 40 s on 16 vCPUs (Intel Xeon).", "rev-vdW-DF2 single point on a slab in our DFT code, with a search for lower electronic states, 3 runs (80 to 83 atoms): 25 to 717 s each on 16 vCPUs (AMD EPYC, Intel Xeon).", "r²SCAN+rVV10 single point on a slab in our DFT code, with a search for lower electronic states, 2 runs (80 to 83 atoms): 106 to 243 s each on 16 vCPUs (AMD EPYC, Intel Xeon).", "optB88-vdW single point on a slab in our DFT code, with a search for lower electronic states, 2 runs (80 to 83 atoms): 48 to 300 s each on 16 vCPUs (Intel Xeon).", "RPBE single point on a slab in our DFT code, with a search for lower electronic states, 2 runs (80 to 83 atoms): 28 to 45 s each on 16 vCPUs (AMD EPYC, Intel Xeon).", "searches for saddles and their ends with a learned potential, and not DFT (83 atoms): 24 s on one shared H100.", "rev-vdW-DF2 force constants of an adsorbate by finite differences in our DFT code (83 atoms): 945 s on 16 vCPUs (Intel Xeon)."]}